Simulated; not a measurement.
{"formula": "SrNiHfS3", "space_group": "P2_1/m", "property": "band gap", "method": {"name": "HSE06, without phonons or spin–orbit coupling", "program": "dft", "known_error": "In our tests HSE06 left no gap in two magnets that are measured to have one of about 1 eV or more."}, "notes": ["The calculation keeps the crystal's symmetry, so it could miss a gap that needs orbitals or charges to order, or atoms to pair."], "caution": "The crystal's structure or ground state is in some doubt; see the notes after the results.", "structure": {"cell": {"a": 7.889, "b": 3.723, "c": 8.571, "beta": 107.37}, "sites": [["Sr", "2e", 0.2085, 0.25, 0.252], ["Ni", "2e", 0.0944, 0.25, 0.6027], ["Hf", "2e", 0.6926, 0.25, 0.1759], ["S", "2e", 0.1027, 0.25, 0.8657], ["S", "2e", 0.5494, 0.25, 0.8489], ["S", "2e", 0.7806, 0.25, 0.4746]], "relaxed_in": "r²SCAN", "starting_structure": "a calculated one from the Alexandria database"}, "values": {"band_gap_eV": 0.0}, "ground_state": {"method": "r²SCAN", "program": "dft", "energy_above_hull_meV_per_atom": 58, "band_gap_eV": 0.0, "band_gap_with_spin_orbit_eV": 0.0, "magnetic_order": "ferromagnetic", "kind_of_order_is_decided_in_this_method": false}, "notes_on_the_results": {"notes": ["The valence and conduction bands overlap, by at least 0.31 eV.", "Neither spin has a gap at the Fermi level in HSE06.", "The remaining notes are on the crystal's structure and ground state.", "The magnetic order is undecided, since the lowest states are too close to rank with confidence. DFT often gives a metal weak moments that the real one lacks, so this one's may not be real."]}, "run_times": {"this_property": ["HSE06 single point with band energies (12 atoms, 72 k-points, bands at 6 k-points, spin-polarised): 87 s on 16 vCPUs (AMD EPYC).", "PBEsol+U single point (12 atoms, 12 k-points, spin-polarised): 9 s on 4 vCPUs (AMD EPYC).", "HSE06 single point (12 atoms, 72 k-points, spin-polarised): 78 s on 16 vCPUs (AMD EPYC).", "Together these used 45 vCPU-minutes."]}}